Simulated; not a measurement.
{"series": "Core levels of the products of the adsorption of SiH3(NMe2) on bare silicides and aluminides", "what_changes": "the compound", "about": "These values are gathered from the members' own records, and the series may have further members that aren't given here. A pair of members is compared in the methods that have both. The methods disagree on it if two put it in opposite orders, each by more than any stated margin, and it's otherwise too close to tell if one is within that margin. Signs are counted likewise. A percentage is null where the mean size is within the margin. Agreement between methods doesn't show that they're right.", "quantities": [{"quantity": "Si 2p3/2 binding energy from the Fermi level, in eV", "methods_and_checks": ["Plane-wave PAW DFT in VASP 6.6.1, as the difference of total energies with and without a core hole, corrected on a surface for the hole's periodic images. Each functional takes the same structure, which r²SCAN+rVV10 in our DFT code relaxed, mostly from a learned potential's proposal. Each element's binding energies are tied to one measured line, so the functionals' agreement on their size shows little, and it's their changes between members that test them. The runs have a frozen core, and on our test molecules r²SCAN's 2p shifts of Al, Si, P and S were on average 6 to 7% larger than all-electron PySCF's, by up to 0.6 eV, and some metals' were off by as large a share or more. A small shift whose initial- and final-state parts nearly cancel can be off by a larger one. A member with unlike atoms of an element gives the sort that its note names. Unless the quantity names an element, that atom can be of another element from one member to the next, as the one that binds comes first. Outside metals each face has its own zero, its vacuum level, so a change of binding energy between faces includes that of their potentials, and spectra wouldn't show it as it stands. Members can differ in their site and coverage, and their own records have the known errors."], "members": [{"member": "bare CoSi₂(111), ending in a Si–Co–Si trilayer", "note": "2p3/2 of Si in C2H8NSi, bonded to 2 H and N, and to Co of the surface; its sort is unchecked against measurements", "r²SCAN": 100.16, "RPBE": 100.2, "PBEsol": 100.21}, {"member": "bare RuAl(110)", "note": "2p3/2 of Si in C2H7NSi, bonded to H and N, and to 2 Ru and Al of the surface; its sort is unchecked against measurements", "r²SCAN": 99.24, "RPBE": 99.32, "PBEsol": 99.37}], "agreement": {"margin": 0.1, "all methods": {"on_each_member's_sign": {"agree": 2, "disagree": 0}, "on_each_pair's_order": {"agree": 1, "disagree": 0}}, "RPBE against r²SCAN": {"on_each_member's_sign": {"agree": 2, "disagree": 0}, "on_each_pair's_order": {"agree": 1, "disagree": 0}, "mean_difference": 0.06, "mean_absolute_difference_as_percent_of_the_mean_size": 0.1, "mean_absolute_difference_in_changes_between_members_as_percent_of_their_mean_size": 4.3}, "PBEsol against r²SCAN": {"on_each_member's_sign": {"agree": 2, "disagree": 0}, "on_each_pair's_order": {"agree": 1, "disagree": 0}, "mean_difference": 0.09, "mean_absolute_difference_as_percent_of_the_mean_size": 0.1, "mean_absolute_difference_in_changes_between_members_as_percent_of_their_mean_size": 8.7}}}, {"quantity": "shift from free SiH3(NMe2)'s Si bonded to 3 H and N, in eV", "methods_and_checks": ["Plane-wave PAW DFT in VASP 6.6.1, as the difference of total energies with and without a core hole, corrected on a surface for the hole's periodic images. Each functional takes the same structure, which r²SCAN+rVV10 in our DFT code relaxed, mostly from a learned potential's proposal. Each element's binding energies are tied to one measured line, so the functionals' agreement on their size shows little, and it's their changes between members that test them. The runs have a frozen core, and on our test molecules r²SCAN's 2p shifts of Al, Si, P and S were on average 6 to 7% larger than all-electron PySCF's, by up to 0.6 eV, and some metals' were off by as large a share or more. A small shift whose initial- and final-state parts nearly cancel can be off by a larger one. A member with unlike atoms of an element gives the sort that its note names. Unless the quantity names an element, that atom can be of another element from one member to the next, as the one that binds comes first. Outside metals each face has its own zero, its vacuum level, so a change of binding energy between faces includes that of their potentials, and spectra wouldn't show it as it stands. Members can differ in their site and coverage, and their own records have the known errors."], "members": [{"member": "bare CoSi₂(111), ending in a Si–Co–Si trilayer", "note": "2p3/2 of Si in C2H8NSi, bonded to 2 H and N, and to Co of the surface; counted from free SiH3(NMe2)'s Si bonded to 3 H and N; its sort is unchecked against measurements", "r²SCAN": -1.26, "RPBE": -1.4, "PBEsol": -1.27}, {"member": "bare RuAl(110)", "note": "2p3/2 of Si in C2H7NSi, bonded to H and N, and to 2 Ru and Al of the surface; counted from free SiH3(NMe2)'s Si bonded to 3 H and N; its sort is unchecked against measurements", "r²SCAN": -2.72, "RPBE": -2.76, "PBEsol": -2.52}], "agreement": {"margin": 0.1, "all methods": {"on_each_member's_sign": {"agree": 2, "disagree": 0}, "on_each_pair's_order": {"agree": 1, "disagree": 0}}, "RPBE against r²SCAN": {"on_each_member's_sign": {"agree": 2, "disagree": 0}, "on_each_pair's_order": {"agree": 1, "disagree": 0}, "mean_difference": -0.09, "mean_absolute_difference_as_percent_of_the_mean_size": 4.5, "mean_absolute_difference_in_changes_between_members_as_percent_of_their_mean_size": 6.8}, "PBEsol against r²SCAN": {"on_each_member's_sign": {"agree": 2, "disagree": 0}, "on_each_pair's_order": {"agree": 1, "disagree": 0}, "mean_difference": 0.095, "mean_absolute_difference_as_percent_of_the_mean_size": 5.3, "mean_absolute_difference_in_changes_between_members_as_percent_of_their_mean_size": 14.4}}}, {"quantity": "N 1s binding energy from the Fermi level, in eV", "methods_and_checks": ["Plane-wave PAW DFT in VASP 6.6.1, as the difference of total energies with and without a core hole, corrected on a surface for the hole's periodic images. Each functional takes the same structure, which r²SCAN+rVV10 in our DFT code relaxed, mostly from a learned potential's proposal. Each element's binding energies are tied to one measured line, so the functionals' agreement on their size shows little, and it's their changes between members that test them. The runs have a frozen core, and on our test molecules r²SCAN's 2p shifts of Al, Si, P and S were on average 6 to 7% larger than all-electron PySCF's, by up to 0.6 eV, and some metals' were off by as large a share or more. A small shift whose initial- and final-state parts nearly cancel can be off by a larger one. A member with unlike atoms of an element gives the sort that its note names. Unless the quantity names an element, that atom can be of another element from one member to the next, as the one that binds comes first. Outside metals each face has its own zero, its vacuum level, so a change of binding energy between faces includes that of their potentials, and spectra wouldn't show it as it stands. Members can differ in their site and coverage, and their own records have the known errors."], "members": [{"member": "bare CoSi₂(111), ending in a Si–Co–Si trilayer", "note": "1s of N in C2H8NSi, bonded to 2 C and Si, and to Si of the surface; its sort is unchecked against measurements", "r²SCAN": 399.32, "RPBE": 399.36, "PBEsol": 399.48}, {"member": "bare RuAl(110)", "note": "1s of N in C2H7NSi, bonded to 2 C and Si, and to Al of the surface; its sort is unchecked against measurements", "r²SCAN": 398.47, "RPBE": 398.51, "PBEsol": 398.61}], "agreement": {"margin": 0.1, "all methods": {"on_each_member's_sign": {"agree": 2, "disagree": 0}, "on_each_pair's_order": {"agree": 1, "disagree": 0}}, "RPBE against r²SCAN": {"on_each_member's_sign": {"agree": 2, "disagree": 0}, "on_each_pair's_order": {"agree": 1, "disagree": 0}, "mean_difference": 0.04, "mean_absolute_difference_as_percent_of_the_mean_size": 0.0, "mean_absolute_difference_in_changes_between_members_as_percent_of_their_mean_size": 0.0}, "PBEsol against r²SCAN": {"on_each_member's_sign": {"agree": 2, "disagree": 0}, "on_each_pair's_order": {"agree": 1, "disagree": 0}, "mean_difference": 0.15, "mean_absolute_difference_as_percent_of_the_mean_size": 0.0, "mean_absolute_difference_in_changes_between_members_as_percent_of_their_mean_size": 2.4}}}, {"quantity": "shift from free SiH3(NMe2)'s N bonded to 2 C and Si, in eV", "methods_and_checks": ["Plane-wave PAW DFT in VASP 6.6.1, as the difference of total energies with and without a core hole, corrected on a surface for the hole's periodic images. Each functional takes the same structure, which r²SCAN+rVV10 in our DFT code relaxed, mostly from a learned potential's proposal. Each element's binding energies are tied to one measured line, so the functionals' agreement on their size shows little, and it's their changes between members that test them. The runs have a frozen core, and on our test molecules r²SCAN's 2p shifts of Al, Si, P and S were on average 6 to 7% larger than all-electron PySCF's, by up to 0.6 eV, and some metals' were off by as large a share or more. A small shift whose initial- and final-state parts nearly cancel can be off by a larger one. A member with unlike atoms of an element gives the sort that its note names. Unless the quantity names an element, that atom can be of another element from one member to the next, as the one that binds comes first. Outside metals each face has its own zero, its vacuum level, so a change of binding energy between faces includes that of their potentials, and spectra wouldn't show it as it stands. Members can differ in their site and coverage, and their own records have the known errors."], "members": [{"member": "bare CoSi₂(111), ending in a Si–Co–Si trilayer", "note": "1s of N in C2H8NSi, bonded to 2 C and Si, and to Si of the surface; counted from free SiH3(NMe2)'s N bonded to 2 C and Si; its sort is unchecked against measurements", "r²SCAN": 0.27, "RPBE": 0.11, "PBEsol": 0.18}, {"member": "bare RuAl(110)", "note": "1s of N in C2H7NSi, bonded to 2 C and Si, and to Al of the surface; counted from free SiH3(NMe2)'s N bonded to 2 C and Si; its sort is unchecked against measurements", "r²SCAN": -1.13, "RPBE": -1.22, "PBEsol": -1.1}], "agreement": {"margin": 0.1, "all methods": {"on_each_member's_sign": {"agree": 2, "disagree": 0}, "on_each_pair's_order": {"agree": 1, "disagree": 0}}, "RPBE against r²SCAN": {"on_each_member's_sign": {"agree": 2, "disagree": 0}, "on_each_pair's_order": {"agree": 1, "disagree": 0}, "mean_difference": -0.125, "mean_absolute_difference_as_percent_of_the_mean_size": 17.9, "mean_absolute_difference_in_changes_between_members_as_percent_of_their_mean_size": 5.0}, "PBEsol against r²SCAN": {"on_each_member's_sign": {"agree": 2, "disagree": 0}, "on_each_pair's_order": {"agree": 1, "disagree": 0}, "mean_difference": -0.03, "mean_absolute_difference_as_percent_of_the_mean_size": 8.6, "mean_absolute_difference_in_changes_between_members_as_percent_of_their_mean_size": 8.6}}}, {"quantity": "C 1s binding energy from the Fermi level, in eV", "methods_and_checks": ["Plane-wave PAW DFT in VASP 6.6.1, as the difference of total energies with and without a core hole, corrected on a surface for the hole's periodic images. Each functional takes the same structure, which r²SCAN+rVV10 in our DFT code relaxed, mostly from a learned potential's proposal. Each element's binding energies are tied to one measured line, so the functionals' agreement on their size shows little, and it's their changes between members that test them. The runs have a frozen core, and on our test molecules r²SCAN's 2p shifts of Al, Si, P and S were on average 6 to 7% larger than all-electron PySCF's, by up to 0.6 eV, and some metals' were off by as large a share or more. A small shift whose initial- and final-state parts nearly cancel can be off by a larger one. A member with unlike atoms of an element gives the sort that its note names. Unless the quantity names an element, that atom can be of another element from one member to the next, as the one that binds comes first. Outside metals each face has its own zero, its vacuum level, so a change of binding energy between faces includes that of their potentials, and spectra wouldn't show it as it stands. Members can differ in their site and coverage, and their own records have the known errors."], "members": [{"member": "bare CoSi₂(111), ending in a Si–Co–Si trilayer", "note": "1s of C in C2H8NSi, bonded to 3 H and N; its sort is unchecked against measurements", "r²SCAN": 285.61, "RPBE": 285.64, "PBEsol": 285.59}, {"member": "bare RuAl(110)", "note": "1s of C in C2H7NSi, bonded to 3 H and N; its sort is unchecked against measurements", "r²SCAN": 285.31, "RPBE": 285.29, "PBEsol": 285.23}], "agreement": {"margin": 0.1, "all methods": {"on_each_member's_sign": {"agree": 2, "disagree": 0}, "on_each_pair's_order": {"agree": 1, "disagree": 0}}, "RPBE against r²SCAN": {"on_each_member's_sign": {"agree": 2, "disagree": 0}, "on_each_pair's_order": {"agree": 1, "disagree": 0}, "mean_difference": 0.005, "mean_absolute_difference_as_percent_of_the_mean_size": 0.0, "mean_absolute_difference_in_changes_between_members_as_percent_of_their_mean_size": 16.7}, "PBEsol against r²SCAN": {"on_each_member's_sign": {"agree": 2, "disagree": 0}, "on_each_pair's_order": {"agree": 1, "disagree": 0}, "mean_difference": -0.05, "mean_absolute_difference_as_percent_of_the_mean_size": 0.0, "mean_absolute_difference_in_changes_between_members_as_percent_of_their_mean_size": 20.0}}}, {"quantity": "shift from free SiH3(NMe2)'s C bonded to 3 H and N, in eV", "methods_and_checks": ["Plane-wave PAW DFT in VASP 6.6.1, as the difference of total energies with and without a core hole, corrected on a surface for the hole's periodic images. Each functional takes the same structure, which r²SCAN+rVV10 in our DFT code relaxed, mostly from a learned potential's proposal. Each element's binding energies are tied to one measured line, so the functionals' agreement on their size shows little, and it's their changes between members that test them. The runs have a frozen core, and on our test molecules r²SCAN's 2p shifts of Al, Si, P and S were on average 6 to 7% larger than all-electron PySCF's, by up to 0.6 eV, and some metals' were off by as large a share or more. A small shift whose initial- and final-state parts nearly cancel can be off by a larger one. A member with unlike atoms of an element gives the sort that its note names. Unless the quantity names an element, that atom can be of another element from one member to the next, as the one that binds comes first. Outside metals each face has its own zero, its vacuum level, so a change of binding energy between faces includes that of their potentials, and spectra wouldn't show it as it stands. Members can differ in their site and coverage, and their own records have the known errors."], "members": [{"member": "bare CoSi₂(111), ending in a Si–Co–Si trilayer", "note": "1s of C in C2H8NSi, bonded to 3 H and N; counted from free SiH3(NMe2)'s C bonded to 3 H and N; its sort is unchecked against measurements", "r²SCAN": -0.64, "RPBE": -0.78, "PBEsol": -0.74}, {"member": "bare RuAl(110)", "note": "1s of C in C2H7NSi, bonded to 3 H and N; counted from free SiH3(NMe2)'s C bonded to 3 H and N; its sort is unchecked against measurements", "r²SCAN": -1.49, "RPBE": -1.6, "PBEsol": -1.51}], "agreement": {"margin": 0.1, "all methods": {"on_each_member's_sign": {"agree": 2, "disagree": 0}, "on_each_pair's_order": {"agree": 1, "disagree": 0}}, "RPBE against r²SCAN": {"on_each_member's_sign": {"agree": 2, "disagree": 0}, "on_each_pair's_order": {"agree": 1, "disagree": 0}, "mean_difference": -0.125, "mean_absolute_difference_as_percent_of_the_mean_size": 11.7, "mean_absolute_difference_in_changes_between_members_as_percent_of_their_mean_size": 3.5}, "PBEsol against r²SCAN": {"on_each_member's_sign": {"agree": 2, "disagree": 0}, "on_each_pair's_order": {"agree": 1, "disagree": 0}, "mean_difference": -0.06, "mean_absolute_difference_as_percent_of_the_mean_size": 5.6, "mean_absolute_difference_in_changes_between_members_as_percent_of_their_mean_size": 9.4}}}, {"quantity": "shift from the substrate's own line, of a surface atom that the species has changed, in eV", "methods_and_checks": ["Plane-wave PAW DFT in VASP 6.6.1, as the difference of total energies with and without a core hole, corrected on a surface for the hole's periodic images. Each functional takes the same structure, which r²SCAN+rVV10 in our DFT code relaxed, mostly from a learned potential's proposal. Each element's binding energies are tied to one measured line, so the functionals' agreement on their size shows little, and it's their changes between members that test them. The runs have a frozen core, and on our test molecules r²SCAN's 2p shifts of Al, Si, P and S were on average 6 to 7% larger than all-electron PySCF's, by up to 0.6 eV, and some metals' were off by as large a share or more. A small shift whose initial- and final-state parts nearly cancel can be off by a larger one. A member with unlike atoms of an element gives the sort that its note names. Unless the quantity names an element, that atom can be of another element from one member to the next, as the one that binds comes first. Outside metals each face has its own zero, its vacuum level, so a change of binding energy between faces includes that of their potentials, and spectra wouldn't show it as it stands. Members can differ in their site and coverage, and their own records have the known errors."], "members": [{"member": "bare CoSi₂(111), ending in a Si–Co–Si trilayer", "note": "2p3/2 of surface Co bonded to 7 Si, and to Si of the species; its sort is unchecked against measurements", "r²SCAN": 0.23, "RPBE": 0.2, "PBEsol": 0.19}, {"member": "bare RuAl(110)", "note": "3d5/2 of surface Ru bonded to H, 6 Al and 4 Ru, and to Si of the species; its sort is unchecked against measurements", "r²SCAN": 0.28, "RPBE": 0.26, "PBEsol": 0.23}], "agreement": {"margin": 0.1, "all methods": {"on_each_member's_sign": {"agree": 2, "disagree": 0}, "on_each_pair's_order": {"agree": 0, "disagree": 0, "too_close_to_tell": 1}}, "RPBE against r²SCAN": {"on_each_member's_sign": {"agree": 2, "disagree": 0}, "on_each_pair's_order": {"agree": 0, "disagree": 0, "too_close_to_tell": 1}, "mean_difference": -0.025, "mean_absolute_difference_as_percent_of_the_mean_size": 9.8, "mean_absolute_difference_in_changes_between_members_as_percent_of_their_mean_size": null}, "PBEsol against r²SCAN": {"on_each_member's_sign": {"agree": 2, "disagree": 0}, "on_each_pair's_order": {"agree": 0, "disagree": 0, "too_close_to_tell": 1}, "mean_difference": -0.045, "mean_absolute_difference_as_percent_of_the_mean_size": 17.6, "mean_absolute_difference_in_changes_between_members_as_percent_of_their_mean_size": null}}}]}